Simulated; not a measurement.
{"material": "P-6m2 NbN(10-10) on Pm-3m LaMg(110)", "family": "joints between two conductors", "design": {"substrate": "LaMg", "film": "NbN P-6m2", "fit": 1}, "method": "One abrupt interface between two stoichiometric slabs in vacuum, at 0 K, with the film strained to the substrate. Indices are on the axes of each space group's standard setting. Each crystal was relaxed beforehand in r²SCAN+rVV10 in VASP. The learned potential PET-MAD ranked its faces and endings, and with D3 chose the arrangement, and but for magnetic metals and some other magnets set the film's thinning and inner displacements and each slab's far face, which DFT holds as they are. r²SCAN+rVV10 in our DFT code (PAW, 480 eV, dipole correction) relaxed up to 6 Å on each side of the interface, and the same atoms of each slab alone, for up to three pairs of endings. The values are those of the pair with the highest work of separation less the cost of its two cuts, which is the potential's less what the bare slabs gain in DFT.", "check_against_measurements": {"summary": "The works were compared with published values for 30 pairs. The 6 pairs of solid elements, whose values rest on estimated surface energies, were 0.27 J/m² off (root mean square), but the 24 of a metal on a carbide, nitride or boride, mostly measured as liquid drops and then raised by 28% (the median by which the solid metals' calculated surface energies exceed their liquids' measured surface tensions), were 1.3 J/m² too high on average, and their differences hardly beat predicting none (1.15 against 1.26 J/m²). The work functions of 41 faces, nearly all of elements, were 0.31 eV off, and 0.11 eV too low on average. Works between other compounds, and the distance, are unchecked. About a fifth of the library was added after this comparison: most of its magnets, ordered alloys and semimetals, every crystal of over 24 atoms, and those with Pr, Nd or a noble gas.", "properties": {"work of separation": {"bar": "missed, with an error in a change of 1.18 J/m², against a bar of 0.45 and 1.44 for predicting no change", "least_change_taken_as_resolved": "1.45 J/m²"}, "contact potential": {"bar": "missed, with an error in a change of 0.41 eV, against a bar of 0.30 and 0.82 for predicting no change", "least_change_taken_as_resolved": "0.45 eV"}}}, "warnings": ["Nothing tests how far the two crystals would react in time, or whether this interface could be grown. Other faces, endings or oxygen contents can give very different values."], "substrate": {"formula": "LaMg", "space_group": "Pm-3m", "lattice_lengths_A": [3.963, 3.963, 3.963], "face": "(110)", "cells_in_the_ending": 1, "outer_planes_before_relaxing": "LaMg, LaMg at 2.8 Å", "on_the_relaxed_bare_face": "each element's outermost atom lies at a depth of 0.0 Å for Mg and 0.2 Å for La", "bare_work_function_eV": 3.41}, "film": {"formula": "NbN", "space_group": "P-6m2", "lattice_lengths_A": [2.948, 2.948, 2.873], "face": "(10-10)", "cells_in_the_ending": 1, "outer_planes_before_relaxing": "N, Nb at 0.9 Å, N at 2.6 Å", "on_the_relaxed_bare_face": "each element's outermost atom lies at a depth of 0.0 Å for N and 0.6 Å for Nb", "note": "The lattice lengths are the unstrained crystal's, and the bare levels the strained film's.", "bare_work_function_eV": 5.61}, "fit": "8 cells of NbN(10-10) on 3 of LaMg(110), with [0001] along [1-10], in 66.6 Å² and 110 atoms; the film is strained by +0.8% and −2.4% in the plane and +0.4% along its normal", "values": {"work_of_separation_J_per_m2": 2.48, "shortest_distance_across_A": 2.3, "contact_potential_eV": 2.2}, "standard_errors": {}, "definitions": {"work_of_separation_J_per_m2": "The energy to part the interface into two relaxed slabs, with the film still strained.", "shortest_distance_across_A": "The shortest distance between an atom of the substrate and one of the film.", "contact_potential_eV": "The film's work function less the substrate's, on the bare faces that join."}, "search": ["the learned potential PET-MAD, with D3's dispersion, relaxed 32 placings, and has a work of separation of 2.73 J/m² for this one", "LaMg ends, before relaxing and in one cell of its face, in LaMg, LaMg at 2.8 Å", "NbN ends, before relaxing and in one cell of its face, in N, Nb at 0.9 Å, N at 2.6 Å"], "other_endings": [], "bonding": "shortest distance across 2.30 Å (N–Mg, the film's atom first); contacts within 1.17 times their covalent radii and 0.7 Å of both atoms' shortest: N–Mg 9.0 per nm² at 2.30–2.36 Å, N–La 9.0 per nm² at 2.51–2.70 Å, Nb–Mg 3.0 per nm² at 2.84–2.85 Å, Nb–La 3.0 per nm² at 2.95 Å", "structure": {"cell_A": [[0.0, 5.605, 0.0], [-11.89, 0.0, 0.0], [0.0, 0.0, 38.4]], "symbols": "La Mg La Mg La Mg La Mg La Mg La Mg La Mg La Mg La Mg La Mg La Mg La Mg La Mg La Mg La Mg Nb N Nb N Nb N Nb N Nb N Nb N Nb N Nb N Nb N Nb N Nb N Nb N Nb N Nb N Nb N Nb N Nb N Nb N Nb N Nb N Nb N Nb N Nb N Nb N Nb N Nb N Nb N Nb N Nb N Nb N Nb N Nb N Nb N Nb N Nb N Nb N Nb N Nb N Nb N Nb N", "substrate_atoms": 30, "positions_from_the_learned_potential_A": [[-7.93, 5.6, 7.14], [-5.95, 2.79, 7.15], [-7.93, 2.8, 9.86], [-5.94, 0.0, 9.83], [-7.93, 0.0, 12.64], [-5.95, 2.8, 12.64], [-7.96, 3.02, 15.36], [-5.99, 0.22, 15.41], [-7.99, 0.23, 18.22], [-6.53, 3.03, 18.41], [-3.96, 5.6, 7.14], [-1.98, 2.79, 7.15], [-3.96, 2.8, 9.86], [-1.98, 0.0, 9.83], [-3.96, 0.0, 12.64], [-1.98, 2.8, 12.64], [-3.97, 3.01, 15.5], [-1.94, 0.22, 15.41], [-3.96, 0.23, 18.2], [-1.43, 3.04, 18.4], [-0.0, 5.6, 7.14], [-9.91, 2.79, 7.15], [-0.0, 2.8, 9.86], [-9.91, 0.0, 9.83], [0.0, 0.0, 12.64], [-9.91, 2.8, 12.64], [-11.87, 3.03, 15.35], [-9.91, 0.24, 15.36], [-11.82, 0.23, 18.23], [-9.92, 3.03, 18.33], [-2.5, 3.04, 31.26], [-3.99, 4.44, 30.41], [-3.99, 3.03, 28.72], [-5.48, 4.44, 27.86], [-2.5, 3.03, 26.14], [-3.99, 4.44, 25.29], [-3.99, 3.03, 23.58], [-5.48, 4.43, 22.74], [-5.44, 3.03, 21.03], [-3.99, 4.46, 20.27], [-11.42, 3.04, 31.26], [-1.02, 4.44, 30.41], [-1.02, 3.03, 28.72], [-2.5, 4.44, 27.86], [-11.42, 3.03, 26.14], [-1.01, 4.44, 25.29], [-1.01, 3.03, 23.57], [-2.5, 4.43, 22.74], [-2.53, 3.03, 21.02], [-1.03, 4.43, 20.17], [-8.45, 3.04, 31.26], [-9.93, 4.44, 30.41], [-9.94, 3.03, 28.72], [-11.42, 4.44, 27.86], [-8.45, 3.03, 26.14], [-9.93, 4.44, 25.29], [-9.93, 3.03, 23.56], [-11.42, 4.42, 22.73], [-11.43, 3.03, 20.93], [-9.93, 4.46, 20.1], [-5.48, 3.04, 31.26], [-6.96, 4.44, 30.41], [-6.96, 3.03, 28.72], [-8.45, 4.44, 27.86], [-5.48, 3.03, 26.14], [-6.96, 4.44, 25.29], [-6.97, 3.03, 23.57], [-8.45, 4.42, 22.73], [-8.44, 3.03, 20.93], [-6.94, 4.43, 20.17], [-2.5, 0.24, 31.26], [-3.99, 1.63, 30.41], [-3.99, 0.23, 28.72], [-5.48, 1.63, 27.86], [-2.5, 0.23, 26.14], [-3.99, 1.63, 25.29], [-3.99, 0.23, 23.59], [-5.48, 1.64, 22.74], [-5.49, 0.23, 21.03], [-3.99, 1.6, 20.27], [-11.42, 0.24, 31.26], [-1.02, 1.63, 30.41], [-1.02, 0.23, 28.72], [-2.5, 1.63, 27.86], [-11.42, 0.23, 26.14], [-1.01, 1.63, 25.29], [-1.02, 0.23, 23.58], [-2.5, 1.64, 22.74], [-2.48, 0.23, 21.04], [-1.03, 1.64, 20.17], [-8.45, 0.24, 31.26], [-9.93, 1.63, 30.41], [-9.94, 0.23, 28.72], [-11.42, 1.63, 27.86], [-8.45, 0.23, 26.14], [-9.93, 1.63, 25.29], [-9.93, 0.23, 23.58], [-11.42, 1.64, 22.73], [-11.4, 0.23, 21.08], [-9.94, 1.61, 20.1], [-5.48, 0.24, 31.26], [-6.96, 1.63, 30.41], [-6.96, 0.23, 28.72], [-8.45, 1.63, 27.86], [-5.48, 0.23, 26.14], [-6.96, 1.63, 25.29], [-6.96, 0.23, 23.58], [-8.45, 1.64, 22.73], [-8.47, 0.23, 21.08], [-6.95, 1.64, 20.17]], "relaxed_positions_A": [[-7.93, 5.6, 7.14], [-5.95, 2.79, 7.15], [-7.93, 2.8, 9.86], [-5.94, 0.0, 9.83], [-7.93, 0.0, 12.64], [-5.95, 2.8, 12.64], [-7.95, 2.97, 15.43], [-5.96, 0.18, 15.39], [-7.96, 0.21, 18.19], [-6.52, 3.01, 18.42], [-3.96, 5.6, 7.14], [-1.98, 2.79, 7.15], [-3.96, 2.8, 9.86], [-1.98, 0.0, 9.83], [-3.96, 0.0, 12.64], [-1.98, 2.8, 12.64], [-3.97, 2.97, 15.56], [-1.98, 0.18, 15.39], [-3.97, 0.21, 18.22], [-1.44, 3.02, 18.42], [-0.0, 5.6, 7.14], [-9.91, 2.79, 7.15], [-0.0, 2.8, 9.86], [-9.91, 0.0, 9.83], [0.0, 0.0, 12.64], [-9.91, 2.8, 12.64], [-11.88, 2.97, 15.43], [-9.91, 0.18, 15.37], [-11.87, 0.22, 18.19], [-9.92, 3.02, 18.37], [-2.5, 3.03, 31.29], [-3.99, 4.43, 30.44], [-3.99, 3.02, 28.74], [-5.47, 4.43, 27.89], [-2.5, 3.02, 26.17], [-3.98, 4.42, 25.32], [-3.98, 3.02, 23.61], [-5.47, 4.42, 22.76], [-5.44, 3.02, 21.06], [-3.98, 4.46, 20.33], [-11.42, 3.03, 31.29], [-1.01, 4.43, 30.44], [-1.01, 3.02, 28.74], [-2.5, 4.43, 27.89], [-11.42, 3.02, 26.17], [-1.01, 4.42, 25.32], [-1.01, 3.02, 23.6], [-2.49, 4.42, 22.76], [-2.53, 3.02, 21.06], [-1.01, 4.42, 20.26], [-8.44, 3.03, 31.29], [-9.93, 4.43, 30.44], [-9.93, 3.02, 28.74], [-11.42, 4.43, 27.89], [-8.44, 3.02, 26.17], [-9.93, 4.42, 25.32], [-9.93, 3.02, 23.6], [-11.41, 4.41, 22.75], [-11.42, 3.02, 21.0], [-9.93, 4.44, 20.19], [-5.47, 3.03, 31.29], [-6.96, 4.43, 30.44], [-6.96, 3.02, 28.74], [-8.45, 4.43, 27.89], [-5.47, 3.02, 26.17], [-6.95, 4.42, 25.32], [-6.96, 3.02, 23.6], [-8.45, 4.41, 22.75], [-8.43, 3.02, 21.0], [-6.95, 4.42, 20.26], [-2.5, 0.23, 31.29], [-3.99, 1.62, 30.44], [-3.99, 0.22, 28.74], [-5.47, 1.62, 27.89], [-2.5, 0.22, 26.17], [-3.98, 1.62, 25.32], [-3.98, 0.22, 23.62], [-5.47, 1.62, 22.76], [-5.49, 0.22, 21.07], [-3.98, 1.59, 20.33], [-11.42, 0.23, 31.29], [-1.01, 1.62, 30.44], [-1.01, 0.22, 28.74], [-2.5, 1.62, 27.89], [-11.42, 0.22, 26.17], [-1.01, 1.62, 25.32], [-1.01, 0.22, 23.62], [-2.49, 1.62, 22.76], [-2.47, 0.22, 21.08], [-1.01, 1.62, 20.26], [-8.44, 0.23, 31.29], [-9.93, 1.62, 30.44], [-9.93, 0.22, 28.74], [-11.42, 1.62, 27.89], [-8.44, 0.22, 26.17], [-9.93, 1.62, 25.32], [-9.93, 0.22, 23.62], [-11.41, 1.63, 22.75], [-11.39, 0.22, 21.1], [-9.93, 1.61, 20.19], [-5.47, 0.23, 31.29], [-6.96, 1.62, 30.44], [-6.96, 0.22, 28.74], [-8.45, 1.62, 27.89], [-5.47, 0.22, 26.17], [-6.95, 1.62, 25.32], [-6.96, 0.22, 23.62], [-8.44, 1.63, 22.75], [-8.46, 0.22, 21.1], [-6.96, 1.62, 20.26]], "largest_force_eV_per_A": 0.039}, "run_times": ["structure search with the learned potential PET-MAD and D3 (110 atoms): 121 s on 16 vCPUs (AMD EPYC).", "r²SCAN+rVV10 relaxation of a slab in our DFT code, 3 runs (30 to 110 atoms): 76 to 260 s each on 16 vCPUs (Intel Xeon).", "r²SCAN+rVV10 single point of a slab in our DFT code, 3 runs (30 to 110 atoms): 49 to 476 s each on 16 vCPUs (Intel Xeon)."]}